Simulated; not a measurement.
{"material": "amorphous La₀.₆Zr₀.₄O₁.₇ on SiGe₃", "family": "amorphous insulators on silicon, germanium and other cubic channels", "design": {"channel": "SiGe3", "host": "La", "guest": "Zr", "share": 0.4, "nitrogen": 0}, "what": "one periodic stack of amorphous La₀.₆Zr₀.₄O₁.₇ and SiGe₃(001), with two interfaces", "formula": "La24Zr16Ge64O84Si24", "method": "A stack is periodic, with two abrupt interfaces on SiGe₃(001), and has no native oxide, interlayer, hydrogen or fixed charge. The insulator has just enough extra anions to take the electrons of the faces' cut bonds. The channel is an unstrained, ordered cell of eight atoms, and not a random alloy. The insulator was melted and quenched between the faces by the learned potential PET-MAD, with every mass set to 25 u, under restraints that keep the channel whole, its back bonds free of anions, the anions apart and the film unpolarised. Then r²SCAN relaxed it for up to about eight steps at one k-point, with the channel's inner planes held, and lined up the two sides by the potentials at their atoms. The insulator's edges are medians over 6 cells of the glass alone, which PET-MAD quenched and r²SCAN relaxed. They are from PBE0 with 1/ε∞ of exact exchange, in one snapshot of PET-MAD's zero-point and 300 K vibrations. The channel's edges are HSE06's at r²SCAN's lattice, with the valence edge raised as spin–orbit coupling raises r²SCAN's. The code is our DFT code, but for the channel's lattice and spin–orbit shift and the glass's ε∞, which are VASP's.", "check_against_measurements": {"summary": "This method failed its check, against internal photoemission from one group on 12 channels and photoemission from seven groups on silicon. Between channels, a change in the insulator's conduction edge over the channel's valence edge was 0.68 eV off (root mean square), where 0.5 was allowed and predicting no change gives 0.70. A change of insulator was 0.69 eV off for electrons, against 0.64, and 0.87 for holes, against 0.92. Without silica, both were about twice as far off as predicting no change. Against internal photoemission, the conduction edges of insulators other than silica lay 0.5 eV too low on silicon, on average, and 0.5 eV too high on germanium. Barriers for holes were 0.7 eV too high on average, and Al₂O₃'s and HfO₂'s on silicon 0.9 to 2.3 eV too high. Nine of the alloy channels weren't compared, SiGe among them. The channel's gap, which the barrier for electrons subtracts, is unchecked, as are the density, the permittivity and the bonds.", "properties": {}}, "caveats": ["The potential feels no long-range field, and it sets where the ions near the interface end up, and so the interface's dipole. Melting eight pairs again in r²SCAN moved their mean barriers by up to 0.7 eV, and the standard errors leave that out.", "A stack has a gap if r²SCAN gives it over 0.3 eV at its one k-point. The others are averaged in, and the mean is unsound if they are the majority.", "By our own rule, a cell is partly crystallised if its cations' strongest Bragg peak is over half a perfect crystal's. Glassy ones have 0.15 to 0.4 of it, and some lie between.", "The hybrid's gaps of these glasses can miss those of real films by about 2 eV either way. Silica's is 9.9 eV against a measured 8.9 (Afanas'ev and Stesmans, 2000)."], "this_stack": {"electron_barrier_ev": 2.419, "hole_barrier_ev": 2.311, "r2scan_gap_at_one_k_point_ev": 1.219}, "mean_of_all_stacks": {"electron_barrier_ev": 2.551, "hole_barrier_ev": 2.181, "percent_with_a_gap": 100.0}, "partly_crystallised": false, "strongest_bragg_peak_of_the_cations": 0.296, "mean_atom_of_the_channel_faces": {"bonds_to_insulator_anions": 2.0, "bonds_to_insulator_cations": 0.0, "bonds_along_the_face": 0.0, "share_with_under_four_bonds": 0.0}, "largest_force_left_ev_angstrom": 0.194, "quench_ps": 13.8, "structure_from_learned_potential": {"lattice_angstrom": [[11.229, 0.0, 0.0], [0.0, 11.229, 0.0], [0.0, 0.0, 31.479]], "sites_fractional": [["Ge", 0.9826, 0.9704, 0.4407], ["Ge", 0.2651, 0.2797, 0.4441], ["Ge", 0.0035, 0.5276, 0.4519], ["Ge", 0.2218, 0.7335, 0.45], ["Ge", 0.5213, 0.0299, 0.4508], ["Ge", 0.7245, 0.2499, 0.4465], ["Ge", 0.4891, 0.4796, 0.4361], ["Ge", 0.768, 0.7677, 0.4454], ["Ge", 0.3729, 0.1262, 0.4027], ["Ge", 0.3651, 0.6292, 0.4023], ["Ge", 0.8708, 0.1291, 0.4041], ["Ge", 0.8743, 0.6279, 0.3999], ["Si", 0.1203, 0.3903, 0.4041], ["Si", 0.1266, 0.8675, 0.3987], ["Si", 0.6257, 0.3702, 0.394], ["Si", 0.6251, 0.8841, 0.4048], ["Si", 0.2497, 0.9988, 0.3584], ["Si", 0.2459, 0.5014, 0.3577], ["Si", 0.7485, 0.0016, 0.3588], ["Si", 0.7511, 0.5009, 0.3565], ["Ge", 0.0023, 0.2544, 0.3599], ["Ge", 0.0012, 0.7485, 0.3551], ["Ge", 0.4962, 0.2453, 0.3549], ["Ge", 0.5014, 0.7551, 0.3599], ["Ge", 0.1264, 0.1236, 0.3121], ["Ge", 0.3736, 0.3764, 0.3121], ["Ge", 0.1264, 0.6236, 0.3121], ["Ge", 0.3736, 0.8764, 0.3121], ["Ge", 0.6264, 0.1236, 0.3121], ["Ge", 0.8736, 0.3764, 0.3121], ["Ge", 0.6264, 0.6236, 0.3121], ["Ge", 0.8736, 0.8764, 0.3121], ["Ge", 0.0014, 0.9986, 0.2665], ["Ge", 0.2486, 0.2514, 0.2665], ["Ge", 0.0014, 0.4986, 0.2665], ["Ge", 0.2486, 0.7514, 0.2665], ["Ge", 0.5014, 0.9986, 0.2665], ["Ge", 0.7486, 0.2514, 0.2665], ["Ge", 0.5014, 0.4986, 0.2665], ["Ge", 0.7486, 0.7514, 0.2665], ["Ge", 0.3736, 0.1236, 0.222], ["Ge", 0.3736, 0.6236, 0.222], ["Ge", 0.8736, 0.1236, 0.222], ["Ge", 0.8736, 0.6236, 0.222], ["Si", 0.1264, 0.3764, 0.222], ["Si", 0.1264, 0.8764, 0.222], ["Si", 0.6264, 0.3764, 0.222], ["Si", 0.6264, 0.8764, 0.222], ["Si", 0.2486, 0.9986, 0.1784], ["Si", 0.2486, 0.4986, 0.1784], ["Si", 0.7486, 0.9986, 0.1784], ["Si", 0.7486, 0.4986, 0.1784], ["Ge", 0.0014, 0.2514, 0.1784], ["Ge", 0.0014, 0.7514, 0.1784], ["Ge", 0.5014, 0.2514, 0.1784], ["Ge", 0.5014, 0.7514, 0.1784], ["Ge", 0.1264, 0.1236, 0.1338], ["Ge", 0.3736, 0.3764, 0.1338], ["Ge", 0.1264, 0.6236, 0.1338], ["Ge", 0.3736, 0.8764, 0.1338], ["Ge", 0.6264, 0.1236, 0.1338], ["Ge", 0.8736, 0.3764, 0.1338], ["Ge", 0.6264, 0.6236, 0.1338], ["Ge", 0.8736, 0.8764, 0.1338], ["Ge", 0.0041, 0.9963, 0.0837], ["Ge", 0.2491, 0.2501, 0.0869], ["Ge", 0.0039, 0.4982, 0.0895], ["Ge", 0.2477, 0.7532, 0.0866], ["Ge", 0.498, 0.0013, 0.0891], ["Ge", 0.757, 0.2433, 0.088], ["Ge", 0.5013, 0.4997, 0.087], ["Ge", 0.7488, 0.7513, 0.0871], ["Ge", 0.3693, 0.118, 0.0423], ["Ge", 0.3718, 0.6256, 0.0416], ["Ge", 0.8713, 0.115, 0.0372], ["Ge", 0.878, 0.621, 0.0453], ["Si", 0.1294, 0.3808, 0.0439], ["Si", 0.1346, 0.8772, 0.0372], ["Si", 0.6358, 0.3741, 0.0472], ["Si", 0.6244, 0.883, 0.0455], ["Si", 0.2728, 0.9871, 0.9915], ["Si", 0.2316, 0.5171, 0.9986], ["Si", 0.7173, 0.0084, 0.9954], ["Si", 0.7723, 0.4793, 0.0045], ["Ge", 0.9881, 0.2742, 0.999], ["Ge", 0.0191, 0.7239, 0.9983], ["Ge", 0.5259, 0.2299, 0.006], ["Ge", 0.482, 0.7802, 0.0011], ["O", 0.3747, 0.1359, 0.7955], ["O", 0.0975, 0.8141, 0.6854], ["O", 0.3876, 0.2834, 0.5653], ["La", 0.2951, 0.6643, 0.8342], ["O", 0.0853, 0.7749, 0.7883], ["La", 0.8046, 0.3375, 0.9014], ["O", 0.4158, 0.4479, 0.6406], ["O", 0.7624, 0.3335, 0.8268], ["O", 0.2869, 0.4696, 0.9543], ["O", 0.9893, 0.4318, 0.7725], ["La", 0.9963, 0.5764, 0.5727], ["O", 0.9248, 0.2683, 0.6655], ["O", 0.4194, 0.0443, 0.8775], ["O", 0.4578, 0.6287, 0.8746], ["O", 0.5561, 0.5113, 0.4852], ["La", 0.1556, 0.9203, 0.6265], ["O", 0.8623, 0.6425, 0.7419], ["O", 0.3501, 0.918, 0.6858], ["O", 0.5976, 0.4539, 0.5611], ["O", 0.8658, 0.9998, 0.8112], ["O", 0.1102, 0.0853, 0.5763], ["O", 0.4898, 0.7357, 0.5756], ["O", 0.5473, 0.1547, 0.6137], ["La", 0.4829, 0.8433, 0.892], ["O", 0.4907, 0.2914, 0.9552], ["O", 0.2194, 0.0624, 0.953], ["O", 0.953, 0.8945, 0.5998], ["Zr", 0.0283, 0.9493, 0.7838], ["La", 0.526, 0.9632, 0.5744], ["Zr", 0.2993, 0.9862, 0.8248], ["La", 0.6158, 0.4756, 0.82], ["Zr", 0.0738, 0.8127, 0.8947], ["O", 0.6308, 0.1365, 0.4683], ["Zr", 0.9544, 0.7066, 0.6923], ["O", 0.109, 0.5936, 0.7176], ["La", 0.2466, 0.0438, 0.5186], ["O", 0.1855, 0.2807, 0.7779], ["O", 0.2488, 0.394, 0.7078], ["Zr", 0.3237, 0.7266, 0.5568], ["Zr", 0.319, 0.297, 0.8228], ["O", 0.8705, 0.8781, 0.467], ["O", 0.9263, 0.7952, 0.8607], ["O", 0.7331, 0.9669, 0.5713], ["O", 0.0446, 0.2663, 0.946], ["O", 0.6027, 0.8791, 0.6381], ["Zr", 0.9127, 0.0969, 0.7033], ["La", 0.5843, 0.2074, 0.7543], ["La", 0.7823, 0.6687, 0.9021], ["La", 0.2384, 0.1536, 0.7225], ["O", 0.7014, 0.4327, 0.6533], ["Zr", 0.5044, 0.187, 0.9011], ["O", 0.8018, 0.7435, 0.6568], ["O", 0.2455, 0.2188, 0.6425], ["O", 0.2187, 0.2493, 0.8771], ["La", 0.7336, 0.8428, 0.787], ["O", 0.729, 0.6778, 0.4882], ["O", 0.0587, 0.0107, 0.4874], ["La", 0.819, 0.0006, 0.8852], ["O", 0.0341, 0.1137, 0.752], ["O", 0.5358, 0.7243, 0.952], ["O", 0.6693, 0.8608, 0.8619], ["La", 0.4602, 0.4747, 0.7157], ["O", 0.4665, 0.3259, 0.8667], ["O", 0.189, 0.694, 0.5983], ["La", 0.1927, 0.513, 0.6494], ["O", 0.0888, 0.3986, 0.6017], ["O", 0.2136, 0.9669, 0.7652], ["O", 0.113, 0.6322, 0.4713], ["La", 0.501, 0.5128, 0.9342], ["La", 0.9398, 0.2414, 0.8018], ["La", 0.9187, 0.0305, 0.5438], ["O", 0.7092, 0.5482, 0.9664], ["O", 0.7526, 0.9348, 0.9542], ["Zr", 0.5169, 0.8635, 0.6928], ["O", 0.0126, 0.9757, 0.9166], ["Zr", 0.7302, 0.5115, 0.514], ["O", 0.8654, 0.3789, 0.9843], ["O", 0.7864, 0.0576, 0.6586], ["O", 0.272, 0.7993, 0.4975], ["Zr", 0.4379, 0.4214, 0.5323], ["O", 0.4655, 0.2424, 0.6986], ["O", 0.9706, 0.7432, 0.9453], ["O", 0.1246, 0.6429, 0.8767], ["O", 0.3133, 0.5877, 0.7623], ["O", 0.9228, 0.5023, 0.8841], ["O", 0.0661, 0.0842, 0.6665], ["O", 0.2134, 0.2274, 0.4916], ["O", 0.3887, 0.3746, 0.4642], ["Zr", 0.1037, 0.1263, 0.9033], ["O", 0.9275, 0.5079, 0.5009], ["Zr", 0.1719, 0.4624, 0.759], ["O", 0.647, 0.4095, 0.7443], ["La", 0.6302, 0.5984, 0.6174], ["O", 0.6039, 0.9395, 0.7414], ["O", 0.3778, 0.8913, 0.9761], ["La", 0.1251, 0.4486, 0.9007], ["O", 0.9467, 0.1899, 0.8752], ["O", 0.7533, 0.3399, 0.4906], ["O", 0.7942, 0.5751, 0.5701], ["O", 0.3128, 0.9135, 0.5748], ["O", 0.9078, 0.9175, 0.7317], ["La", 0.8307, 0.4261, 0.7115], ["La", 0.9508, 0.6139, 0.8117], ["O", 0.1254, 0.6073, 0.9836], ["Zr", 0.4113, 0.2682, 0.6303], ["O", 0.1201, 0.0284, 0.8401], ["La", 0.2459, 0.7752, 0.7337], ["O", 0.6719, 0.1622, 0.8919], ["O", 0.7501, 0.6444, 0.8244], ["O", 0.394, 0.8428, 0.8101], ["O", 0.6197, 0.113, 0.9827], ["O", 0.4579, 0.996, 0.5002], ["O", 0.6634, 0.4874, 0.8905], ["O", 0.2179, 0.46, 0.8287], ["O", 0.2495, 0.8511, 0.8769], ["O", 0.9813, 0.5817, 0.6471], ["La", 0.7361, 0.2466, 0.6201], ["O", 0.9031, 0.2052, 0.5815], ["Zr", 0.0579, 0.2236, 0.6182], ["Zr", 0.7886, 0.9026, 0.6282], ["O", 0.3274, 0.5491, 0.5422], ["O", 0.8059, 0.2109, 0.7389], ["O", 0.4449, 0.3695, 0.7833], ["O", 0.4975, 0.6904, 0.6998]]}, "structure_after_r2scan": {"lattice_angstrom": [[11.229, 0.0, 0.0], [0.0, 11.229, 0.0], [0.0, 0.0, 31.479]], "sites_fractional": [["Ge", 0.9858, 0.9721, 0.441], ["Ge", 0.2666, 0.2777, 0.4435], ["Ge", 0.0068, 0.5311, 0.4498], ["Ge", 0.2243, 0.7361, 0.448], ["Ge", 0.5229, 0.0314, 0.4505], ["Ge", 0.7255, 0.2513, 0.4444], ["Ge", 0.491, 0.4801, 0.4341], ["Ge", 0.7705, 0.7701, 0.4446], ["Ge", 0.3729, 0.1249, 0.4024], ["Ge", 0.3669, 0.6294, 0.4019], ["Ge", 0.8731, 0.1292, 0.4045], ["Ge", 0.8737, 0.629, 0.3992], ["Si", 0.1224, 0.3898, 0.4043], ["Si", 0.1266, 0.87, 0.3982], ["Si", 0.6268, 0.3716, 0.3926], ["Si", 0.6265, 0.8857, 0.4052], ["Si", 0.2503, 0.9993, 0.3573], ["Si", 0.2467, 0.5018, 0.3572], ["Si", 0.7498, 0.0026, 0.3585], ["Si", 0.752, 0.5018, 0.3553], ["Ge", 0.0032, 0.2548, 0.3595], ["Ge", 0.0019, 0.749, 0.3546], ["Ge", 0.4963, 0.2452, 0.3544], ["Ge", 0.5029, 0.7562, 0.3594], ["Ge", 0.1264, 0.1236, 0.3121], ["Ge", 0.3736, 0.3764, 0.3121], ["Ge", 0.1264, 0.6236, 0.3121], ["Ge", 0.3736, 0.8764, 0.3121], ["Ge", 0.6264, 0.1236, 0.3121], ["Ge", 0.8736, 0.3764, 0.3121], ["Ge", 0.6264, 0.6236, 0.3121], ["Ge", 0.8736, 0.8764, 0.3121], ["Ge", 0.0014, 0.9986, 0.2665], ["Ge", 0.2486, 0.2514, 0.2665], ["Ge", 0.0014, 0.4986, 0.2665], ["Ge", 0.2486, 0.7514, 0.2665], ["Ge", 0.5014, 0.9986, 0.2665], ["Ge", 0.7486, 0.2514, 0.2665], ["Ge", 0.5014, 0.4986, 0.2665], ["Ge", 0.7486, 0.7514, 0.2665], ["Ge", 0.3736, 0.1236, 0.222], ["Ge", 0.3736, 0.6236, 0.222], ["Ge", 0.8736, 0.1236, 0.222], ["Ge", 0.8736, 0.6236, 0.222], ["Si", 0.1264, 0.3764, 0.222], ["Si", 0.1264, 0.8764, 0.222], ["Si", 0.6264, 0.3764, 0.222], ["Si", 0.6264, 0.8764, 0.222], ["Si", 0.2486, 0.9986, 0.1784], ["Si", 0.2486, 0.4986, 0.1784], ["Si", 0.7486, 0.9986, 0.1784], ["Si", 0.7486, 0.4986, 0.1784], ["Ge", 0.0014, 0.2514, 0.1784], ["Ge", 0.0014, 0.7514, 0.1784], ["Ge", 0.5014, 0.2514, 0.1784], ["Ge", 0.5014, 0.7514, 0.1784], ["Ge", 0.1264, 0.1236, 0.1338], ["Ge", 0.3736, 0.3764, 0.1338], ["Ge", 0.1264, 0.6236, 0.1338], ["Ge", 0.3736, 0.8764, 0.1338], ["Ge", 0.6264, 0.1236, 0.1338], ["Ge", 0.8736, 0.3764, 0.1338], ["Ge", 0.6264, 0.6236, 0.1338], ["Ge", 0.8736, 0.8764, 0.1338], ["Ge", 0.0038, 0.9957, 0.0845], ["Ge", 0.2489, 0.2494, 0.0877], ["Ge", 0.0033, 0.4994, 0.0891], ["Ge", 0.2459, 0.7523, 0.0871], ["Ge", 0.4988, 0.9996, 0.0895], ["Ge", 0.7568, 0.2431, 0.0888], ["Ge", 0.501, 0.4989, 0.0881], ["Ge", 0.7496, 0.7494, 0.0879], ["Ge", 0.3679, 0.1165, 0.0433], ["Ge", 0.3691, 0.6213, 0.0431], ["Ge", 0.8709, 0.1145, 0.0383], ["Ge", 0.8758, 0.6209, 0.0441], ["Si", 0.1294, 0.3792, 0.0442], ["Si", 0.1304, 0.8744, 0.0372], ["Si", 0.6336, 0.3728, 0.0481], ["Si", 0.6238, 0.8775, 0.0461], ["Si", 0.2725, 0.9824, 0.9936], ["Si", 0.23, 0.5152, 0.999], ["Si", 0.7173, 0.006, 0.998], ["Si", 0.7686, 0.4767, 0.0049], ["Ge", 0.9856, 0.2735, 0.0007], ["Ge", 0.016, 0.7225, 0.9959], ["Ge", 0.5245, 0.2275, 0.0078], ["Ge", 0.4789, 0.7734, 0.0032], ["O", 0.3839, 0.1251, 0.7994], ["O", 0.1412, 0.7594, 0.6816], ["O", 0.3938, 0.2846, 0.5661], ["La", 0.2939, 0.647, 0.8333], ["O", 0.1029, 0.7638, 0.7891], ["La", 0.8021, 0.3147, 0.9046], ["O", 0.4484, 0.4494, 0.6414], ["O", 0.7308, 0.2902, 0.823], ["O", 0.2845, 0.4662, 0.9549], ["O", 0.9809, 0.4088, 0.7778], ["La", 0.0005, 0.5646, 0.5724], ["O", 0.9461, 0.2584, 0.6673], ["O", 0.4201, 0.0287, 0.88], ["O", 0.4629, 0.6137, 0.873], ["O", 0.5597, 0.512, 0.4827], ["La", 0.1646, 0.9061, 0.6269], ["O", 0.8597, 0.6725, 0.7499], ["O", 0.3651, 0.94, 0.6908], ["O", 0.6002, 0.4485, 0.5574], ["O", 0.8643, 0.9787, 0.8076], ["O", 0.1224, 0.0768, 0.5771], ["O", 0.493, 0.7258, 0.5754], ["O", 0.5526, 0.1489, 0.6144], ["La", 0.4814, 0.8274, 0.8936], ["O", 0.4885, 0.2829, 0.9564], ["O", 0.2214, 0.0568, 0.9544], ["O", 0.9607, 0.8852, 0.6027], ["Zr", 0.0342, 0.9344, 0.7838], ["La", 0.5334, 0.9559, 0.5753], ["Zr", 0.3018, 0.9757, 0.827], ["La", 0.6166, 0.4596, 0.8216], ["Zr", 0.0797, 0.8101, 0.8901], ["O", 0.6267, 0.1435, 0.4667], ["Zr", 0.9606, 0.7143, 0.6982], ["O", 0.0605, 0.5568, 0.7213], ["La", 0.254, 0.0416, 0.5192], ["O", 0.1988, 0.2684, 0.7743], ["O", 0.246, 0.3945, 0.7045], ["Zr", 0.3293, 0.7209, 0.5535], ["Zr", 0.3208, 0.285, 0.8222], ["O", 0.875, 0.8779, 0.4664], ["O", 0.9293, 0.7855, 0.8575], ["O", 0.7416, 0.9685, 0.5734], ["O", 0.0387, 0.2555, 0.9476], ["O", 0.6086, 0.8696, 0.6381], ["Zr", 0.933, 0.0946, 0.7024], ["La", 0.6013, 0.2058, 0.756], ["La", 0.786, 0.6511, 0.9005], ["La", 0.2622, 0.1432, 0.7188], ["O", 0.7232, 0.415, 0.6501], ["Zr", 0.5015, 0.174, 0.9028], ["O", 0.8058, 0.7441, 0.6647], ["O", 0.2622, 0.2078, 0.6417], ["O", 0.2092, 0.2288, 0.8741], ["La", 0.734, 0.8193, 0.7891], ["O", 0.7311, 0.681, 0.4875], ["O", 0.0647, 0.0095, 0.4874], ["La", 0.8189, 0.9817, 0.8856], ["O", 0.03, 0.1048, 0.7561], ["O", 0.5244, 0.7114, 0.9543], ["O", 0.6734, 0.835, 0.8661], ["La", 0.4571, 0.471, 0.7175], ["O", 0.4595, 0.3142, 0.8696], ["O", 0.1903, 0.6897, 0.5924], ["La", 0.1803, 0.5412, 0.6551], ["O", 0.0996, 0.3975, 0.6058], ["O", 0.2163, 0.9682, 0.7673], ["O", 0.1138, 0.6376, 0.4689], ["La", 0.4993, 0.5, 0.9333], ["La", 0.9224, 0.2246, 0.8031], ["La", 0.9301, 0.023, 0.5465], ["O", 0.7026, 0.5432, 0.967], ["O", 0.7574, 0.9362, 0.9567], ["Zr", 0.5278, 0.87, 0.6944], ["O", 0.0131, 0.9613, 0.9195], ["Zr", 0.7333, 0.5126, 0.5118], ["O", 0.8622, 0.3759, 0.9848], ["O", 0.7994, 0.0452, 0.6614], ["O", 0.2792, 0.8008, 0.495], ["Zr", 0.4401, 0.4144, 0.5289], ["O", 0.4665, 0.2409, 0.6999], ["O", 0.9718, 0.7332, 0.9423], ["O", 0.1215, 0.633, 0.8756], ["O", 0.2958, 0.5779, 0.7595], ["O", 0.9253, 0.4731, 0.8828], ["O", 0.0875, 0.0755, 0.6678], ["O", 0.2228, 0.2281, 0.4924], ["O", 0.3936, 0.3711, 0.4612], ["Zr", 0.0988, 0.1142, 0.9059], ["O", 0.931, 0.5089, 0.4984], ["Zr", 0.164, 0.4435, 0.7578], ["O", 0.6528, 0.4151, 0.7432], ["La", 0.6256, 0.5761, 0.6154], ["O", 0.6184, 0.9367, 0.7428], ["O", 0.3777, 0.8867, 0.9793], ["La", 0.1228, 0.4361, 0.8994], ["O", 0.9403, 0.1688, 0.8771], ["O", 0.7588, 0.3426, 0.4876], ["O", 0.796, 0.5705, 0.5682], ["O", 0.3205, 0.9065, 0.5748], ["O", 0.9543, 0.8993, 0.723], ["La", 0.8441, 0.42, 0.71], ["La", 0.9611, 0.6015, 0.8113], ["O", 0.124, 0.6056, 0.9853], ["Zr", 0.4239, 0.2693, 0.6307], ["O", 0.1184, 0.9903, 0.8453], ["La", 0.2753, 0.7835, 0.7371], ["O", 0.6695, 0.144, 0.8969], ["O", 0.756, 0.6206, 0.8274], ["O", 0.3917, 0.8336, 0.8081], ["O", 0.6189, 0.1098, 0.9868], ["O", 0.4654, 0.9955, 0.5007], ["O", 0.6674, 0.4627, 0.8926], ["O", 0.2126, 0.4463, 0.8283], ["O", 0.2621, 0.8303, 0.8782], ["O", 0.9822, 0.5957, 0.6449], ["La", 0.7479, 0.2286, 0.6208], ["O", 0.9194, 0.1996, 0.5829], ["Zr", 0.0774, 0.221, 0.6192], ["Zr", 0.7953, 0.8924, 0.6303], ["O", 0.333, 0.5458, 0.5365], ["O", 0.8089, 0.2071, 0.7355], ["O", 0.4462, 0.3677, 0.7851], ["O", 0.48, 0.7049, 0.707]]}, "definitions": "The barrier for holes is the channel's valence edge less the insulator's, and that for electrons is the insulator's conduction edge less the channel's. By our own rule, the glass's valence edge passes over one filled level for every 20 anions, which in oxides usually puts it 0.2 to 0.7 eV under the highest, and with nitrogen can put it further. Its conduction edge passes over up to as many empty levels that are spread over fewer than ten atoms.", "run_times": ["r²SCAN and HSE06 on the channel's crystal in our DFT code (8 atoms): 227 s on 16 vCPUs (AMD EPYC).", "melt, quench and vibrations of the glass with PET-MAD, 6 runs (100 atoms): 2,197 to 2,716 s each on 4 vCPUs (AMD EPYC).", "r²SCAN relaxation of the glass in our DFT code, 6 runs (100 atoms): 167 to 1,066 s each on 16 vCPUs (AMD EPYC, Intel Xeon).", "levels of the glass in our DFT code, once with HSE06 and twice with dielectric-dependent PBE0, 6 runs (100 atoms): 274 to 711 s each on 16 vCPUs (AMD EPYC, Intel Xeon).", "melt and quench of the insulator on the channel with PET-MAD, 10 runs (212 atoms): 461 to 1,265 s each on 16 vCPUs (AMD EPYC, Intel Xeon).", "r²SCAN relaxation of the stack in our DFT code, 10 runs (212 atoms): 205 to 737 s each on 16 vCPUs (AMD EPYC, Intel Xeon)."]}